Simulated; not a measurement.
{"formula": "LaIn2Sb2", "space_group": "Cmcm", "property": "orbital make-up of the electronic states", "method": {"name": "r²SCAN+rVV10, with Löwdin's projections of the states", "program": "our DFT code", "known_error": "In our tests on 61 crystals, our DFT code and VASP agreed within 0.05 eV on a centre and 1 point on a share nine times in ten, but another choice of orbitals often changes a share by 10 to 60% of itself, and typically moves a centre by 0.1 eV, or by 0.3 for an early metal's d and 0.7 for a metal's p."}, "notes": ["Our DFT code projects the states on free atoms' orbitals, made orthogonal by Löwdin's method, and our own script averages over energy, so counts and shares are approximate.", "A shell's centre is the mean energy of the middle 80% of its filled states, over all its element's atoms, and its marks are the means around their 10% and 90% points. Its count includes its share of the bonds, so a formally empty shell has one too.", "Energies are from the Fermi level, and states are counted down to −12 eV, or −17 for La 5d, In 5s, In 5p, Sb 5s and Sb 5p. A shell may have gaps between its marks, so its centre is a mean and needn't be a level. Weight in a distant band can pull a mark far out, and the centre too.", "Densities of states are of both spins, and are converged to about 5%, except beside narrow peaks and in dips. Those at the Fermi level are averaged over about 0.1 eV, so beside a steep edge they take in its tail.", "The rest of the states lies in shells that aren't named, such as most elements' outer s, or in no orbital, as between the atoms. Most metals' empty p shells aren't projected on, so their neighbours' counts and shares take in part of that weight.", "The d shell of La is wide enough to take in part of the neighbours' states, so its weight in the filled states and at the Fermi level can be too high.", "The f shell of La is empty in the free atom, so its count is mixed in from other states, and its weight in the filled states and at the Fermi level depends much on the projection.", "These states are calculated without spin–orbit coupling, which would split In 5p and Sb 5p."], "structure": {"cell": {"a": 4.341, "b": 30.254, "c": 4.425}, "sites": [["La", "4c", 0, 0.1651, 0.25], ["In", "4c", 0, 0.5411, 0.25], ["In", "4c", 0, 0.9438, 0.25], ["Sb", "4c", 0, 0.3705, 0.25], ["Sb", "4c", 0, 0.7503, 0.25]], "relaxed_in": "r²SCAN+rVV10", "starting_structure": "a calculated one from the Alexandria database"}, "values": {"filled_shells": {"La 5d": {"electrons_per_atom": 2.2, "centre_eV": -2.58, "lower_mark_eV": null, "upper_mark_eV": -0.7}, "La 4f": {"electrons_per_atom": 0.2, "centre_eV": -1.49, "lower_mark_eV": -4.8, "upper_mark_eV": -0.3}, "In 5s": {"electrons_per_atom": 1.3, "centre_eV": -4.57, "lower_mark_eV": -8.2, "upper_mark_eV": -0.8}, "In 5p": {"electrons_per_atom": 1.7, "centre_eV": -3.54, "lower_mark_eV": null, "upper_mark_eV": -0.7}, "Sb 5s": {"electrons_per_atom": 1.6, "centre_eV": -9.09, "lower_mark_eV": -10.7, "upper_mark_eV": -5.3}, "Sb 5p": {"electrons_per_atom": 3.4, "centre_eV": -2.47, "lower_mark_eV": -5.4, "upper_mark_eV": -0.8}}, "states_at_the_fermi_level_per_eV_per_atom": 0.28, "mean_states_per_eV_per_atom_in_ranges_from_the_fermi_level": {"−1.5 to 0 eV": 0.49, "−0.3 to 0 eV": 0.35, "0 to 0.3 eV": 0.32, "0 to 1.5 eV": 0.44}, "shares_at_the_fermi_level_percent": {"In 5p": 31, "Sb 5p": 30, "La 5d": 17, "In 5s": 12, "La 4f": 4, "Sb 5s": 3, "the rest": 3}, "states_at_the_fermi_level_per_eV_per_atom_of_its_element": {"La 5d": 0.24, "La 4f": 0.053, "In 5s": 0.086, "In 5p": 0.22, "Sb 5s": 0.02, "Sb 5p": 0.21}}, "ground_state": {"method": "r²SCAN+rVV10", "program": "our DFT code", "energy_above_hull_meV_per_atom": 72, "magnetic_order": "none"}, "notes_on_the_results": {"notes": ["Part of La 5d lies far down, among the s bands, which pull its lower mark down to −8.2 eV, so that isn't given as a value.", "Part of In 5p lies far down, among the s bands, which pull its lower mark down to −8.4 eV, so that isn't given as a value.", "Within 1.5 eV of the Fermi level the density of states, per eV and atom and averaged over about 0.1 eV, is highest (0.85) at the lower end of that range. Within 1.5 eV of the Fermi level it is lowest (0.28) at the Fermi level."]}, "run_times": {"this_property": ["Our DFT code, r²SCAN+rVV10 single point with density of states (10 atoms, 8×8×8 k-mesh, 15×15×15 k-mesh for the density of states): 75 s on 16 vCPUs (AMD EPYC)."]}}